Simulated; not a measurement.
{"formula": "Li2W2O7", "space_group": "P-1", "property": "point defect", "of": {"defect": "interstitial H"}, "method": {"name": "r²SCAN supercell at one k-point, searched from several starting structures in PBEsol, corrected for its size, and set against HSE06's band edges", "program": "VASP 6.6.1, with our DFT code for the band edges and the permittivity, and pydefect 0.10.1 for the correction"}, "notes": ["Charges from +1 to −1 were calculated, in a supercell of 88 atoms whose images lie 9.6 Å apart. There, at one mean-value k-point, away from Γ, VASP relaxed eleven defect structures with PBEsol, and then, with r²SCAN, the best at each charge that the defect held. A relaxation stops, often at its first step in the second functional, once it is predicted to gain under 4 meV more in the first or 8 meV in the second, and that gain is counted. One that runs out of steps may have up to 50 meV left. The size correction (after Kumagai and Oba) uses a static permittivity of 5.9 to 11.6 by axis.", "The remaining notes are on the crystal's structure and ground state.", "In a wide-gap oxide of Ti, V, Nb, Ta, Mo or W, the gap in r²SCAN is typically 0 to 15% below the measured edge of absorption, by our tests."], "caution": "Some of these results are doubtful; see the notes after them.", "structure": {"cell": {"a": 5.06, "b": 7.049, "c": 8.33, "alpha": 69.66, "beta": 77.44, "gamma": 84.82}, "sites": [["Li", "2i", 0.3093, 0.2394, 0.4046], ["Li", "2i", 0.1409, 0.5024, 0.7666], ["W", "2i", 0.1873, 0.9507, 0.8354], ["W", "2i", 0.3017, 0.7466, 0.3221], ["O", "2i", 0.0497, 0.1063, 0.6323], ["O", "2i", 0.0799, 0.7118, 0.8679], ["O", "2i", 0.1801, 0.9144, 0.0749], ["O", "2i", 0.1789, 0.5217, 0.3201], ["O", "2i", 0.3553, 0.6868, 0.5362], ["O", "2i", 0.3529, 0.2522, 0.7999], ["O", "2i", 0.4607, 0.0623, 0.266]], "relaxed_in": "r²SCAN", "starting_structure": "a calculated one from the Materials Project"}, "values": {"host_band_gap_eV": 5.11, "stable_charges": [1, 0, -1], "transition_levels": [{"charges": "+1/0", "above_valence_band_eV": 3.75, "below_conduction_band_eV": 1.37}, {"charges": "0/-1", "above_valence_band_eV": 4.7, "below_conduction_band_eV": 0.41}], "formation_energy_with_fermi_level_at_valence_band_top_eV": {"+1": -2.51, "0": 1.24, "-1": 5.93}, "formation_energy_with_fermi_level_in_mid_gap_eV": 0.05, "growth_for_these_energies": {"favours_the_defect": "most", "chemical_potentials_from_elements_at_0_K_eV": {"H": -0.71}, "in_equilibrium_with": ["H₂ gas at 1000 K and 1 bar"]}, "unpaired_electrons": {"+1": 0, "0": 1, "-1": 0}, "capture_of_a_carrier": {"charge_before": 0, "captures": "hole", "zero_phonon_line_eV": 3.75, "relaxation_energy_eV": 1.27, "mean_phonon_energy_meV": null, "huang_rhys_factor": null, "classical_barrier_to_nonradiative_capture_eV": null, "emission_peak_if_radiative_eV": 2.48, "emission_width_at_300_K_eV": 0.75}}, "ground_state": {"method": "r²SCAN", "program": "our DFT code", "energy_above_hull_meV_per_atom": 0, "magnetic_order": "none"}, "notes_on_the_results": {"notes": ["Aligned by the mean electrostatic potential, HSE06's valence-band top lies 0.71 eV below r²SCAN's, and its conduction-band bottom 0.43 eV above r²SCAN's, whose gap is 3.96 eV with the supercell's settings. These values leave out spin–orbit coupling, which narrows the ground state's gap by 0.03 eV. Unless it is said below, a deep level stays put while those edges move, so its depth changes by that edge's shift.", "At a charge of +1, it has 1 O at 1.01 Å. At a charge of 0, with one unpaired electron and 80% of the atoms' spin on one W, it has 1 O at 0.99 Å. At a charge of −1, it has 1 O at 0.99 Å.", "At a charge of 0 the defect can capture a hole from the valence-band top, which frees 3.75 eV. The atoms then rearrange, by 5.6 amu^½ Å in mass-weighted distance, and give 1.27 eV to phonons, so the emission peaks at 2.48 eV. Of that relaxation, 0.36 eV is the correction for the cell's size, mostly for the ions' polarisation beyond it. The motion and its forces are only those within the cell. An atom moves by 1.5 Å or more, so that distance is too long if a like site lies nearer. By the forces that set off that motion, the phonons' mean energy is 69 meV, and so the Huang–Rhys factor is 18. That makes the band 0.70 eV wide at half its height in the cold, and 0.75 eV at 300 K. The two states' parabolas cross 1.2 eV up, which is the classical barrier to capture without light. Any error in HSE06's gap passes into these energies. One pair of parabolas doesn't describe so long a move, so the phonons' energy, the Huang–Rhys factor and the barrier can't be trusted. The hole is taken from its band's edge, though by this method it first traps itself in this crystal, by 0.91 eV, which would lower the zero-phonon line by as much. In our tests in GaN, this method's emission peaks were 0.15 to 0.9 eV too low.", "In r²SCAN the lowest state at a charge of −1 came from the proton's own structure, and lies 0.01 eV below the best from the other starting structures. From +1 to that state the H stays bonded to O, and the highest filled orbital then has its largest share, 34%, on one W.", "H is bonded at −1 as it is at +1, so it isn't a hydride there, and the two electrons are on the host.", "H₂ is taken as no richer than at 1000 K and 1 bar, and all else is at 0 K. Steam and hydrogen's other gaseous compounds are counted only as solids at 0 K, so in a crystal that hydrogen reduces easily the true formation energy is higher. With the Fermi level less than 2.51 eV above the valence-band top its energy is below zero, so it would form until it had pushed the Fermi level back.", "The level (0/−1) lies inside r²SCAN's own conduction band, and would leave the gap if it moved with that edge to HSE06's. By this method, the last electron at a charge of −1 is bound hardly more deeply, if at all, than one that traps itself in the perfect crystal, which gains 0.77 eV with its self-interaction avoided. So it may belong or pass to the host, and that charge may not be stable. Only its likeliest places were calculated, so a lower one may have been missed. Only the nearest neighbours are listed, so longer bonds may be left out. In such a compound of W, HSE06's gap may be too wide as well as too narrow, and the levels' depths err with it. The edges' error also passes into the formation energies of charged states, and of those with a shallow or localised carrier.", "The remaining notes are on the crystal's structure and ground state.", "The crystal's relaxation moved far from the starting structure."], "on_the_method": {"known_error": "This sort of defect wasn't checked systematically, but donors' levels deeper than 0.1 eV were 0.4 eV from measured ones on average, and anion vacancies' 0.6 eV; formation energies were 0.5 eV off for Schottky and Frenkel pairs, nearly all in halides, and a like calculation of neutral oxygen vacancies was 0.8 eV off."}}, "run_times": {"this_property": ["Our DFT code, r²SCAN single point (22 atoms, 45 k-points): 18 s on 4 vCPUs (AMD EPYC).", "Our DFT code, HSE06 single point with band energies (22 atoms, 24 k-points, bands at 4 k-points): 87 s on 16 vCPUs (AMD EPYC).", "Our DFT code, r²SCAN single point with band energies (22 atoms, 72 k-points, bands at 4 k-points): 10 s on 16 vCPUs (AMD EPYC).", "Our DFT code, r²SCAN DFPT Γ-point phonons, permittivity and Born charges with their ground state (22 atoms, 45 k-points, further k-points of its own for the field's response): 45 s on 16 vCPUs (AMD EPYC).", "pydefect, finite-size charge corrections, 14 runs: 2 to 4 s each on 4 vCPUs (AMD EPYC), summing to 35 s.", "Its runs, timed or not, include those on the perfect crystal, and any on an element, but not those behind its hull of competing phases."]}}